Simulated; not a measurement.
{"property": "adsorption energy", "adsorbate": "EtOH", "adsorbate_name": "ethanol", "adsorbate_formula": "C2H6O", "surface": "bare Nb(110)", "series": ["Adsorption of water and the alcohols, ROH, on bare Nb(110), changing the group R", "Adsorption of EtOH on the close-packed faces of bare metals, changing the metal"], "definition": "The energy of the slab with one adsorbate, less those of the relaxed clean slab and the free adsorbate, so that a negative one means binding. It has no zero-point, thermal or spin–orbit term.", "method": "Plane-wave PAW DFT, with a dipole correction and Gaussian smearing of 0.2 eV, extrapolated to none. r²SCAN+rVV10 relaxed the slabs at a cutoff of 570 eV with a Γ-centred 3×3 mesh. rev-vdW-DF2 and vdW-DF2 each relaxed the lowest structure and its references again, with no search of its own (so a looser form may be lower in it) and with the slab scaled to its own lattice, at 510 eV (570 for vdW-DF2). The free adsorbate is in a box, at Γ with 0.01 eV of smearing, relaxed from a conformer that the learned potential OrbMol chose. The DFT code's cutoffs are the middle of a smooth edge, and its single points have its search for lower electronic states. The slab's runs have no spin.", "slab": "The slab was cut from the bulk crystal, with 4 atomic layers. The lowest 2 are held at the bulk's places. Its cell has 64 Nb, and one adsorbate on one side, which is 0.81 per nm².", "search": "The learned potential PET-MAD with D3 and another learned potential proposed poses from 240 starts and 48 further moves. DFT took a few steps in 10 trials, and went on to relax 3. The search was for the whole molecule, and didn't look for its reactions, whose products may lie much lower. Starts were put in contact, so a barrier may lie between the gas and a structure here.", "known_errors": "Against 16 measured energies of NH₃ and small organic molecules on Cu, Ag, Au and Pt, r²SCAN+rVV10 failed our check. It missed them by 0.22 eV on average (31% of their mean), always binding too strongly, and changes between like cases by 0.22 eV (42%). The other methods' errors in the energies were 11% in rev-vdW-DF2, 34% in vdW-DF2 and 55% in RPBE (4 cases). Against the RPA on its own structures, on Cu, Ru, Mo and TiN, r²SCAN+rVV10 bound molecules more strongly by 0.42 eV on average (44%, in 38 cases), and atoms and radicals by 0.45 eV (12%, in 17). rev-vdW-DF2 did so by 21% and 13%. In 70 random cases, two searches that were at least as thorough as this one differed by over 0.05 eV in five (by up to 1.2 eV, or about 50%), and in a sixth only one of them found a minimum with the molecule whole. So a lower structure is missed in a few per cent or more. In 25 cases, 1.3 to 2 times the area moved the energy by 0.02 eV on average (1%), and 0.19 at most. On ten metallic faces two more held layers moved CO's and O's energies by 0.06 eV on average (2%), and by 0.13 at most.", "adsorption_energy_eV": {"r²SCAN+rVV10": -1.16, "rev-vdW-DF2": -0.98, "vdW-DF2": -0.77}, "agreement": "The 3 functionals agree on the sign. They span 0.39 eV, or 34% of r²SCAN+rVV10's value.", "lower_product_from_another_start": {"about": "So in r²SCAN+rVV10 the whole adsorbate is at best metastable. The barrier to this wasn't calculated and may be high, and other products may lie lower.", "binding": "It is split into C2H5O (bonded to the surface's Nb) and H (bonded to the surface's Nb). Within the adsorbate 1 O–H bond opened.", "energy_from_the_same_zero_eV": {"r²SCAN+rVV10": -3.64, "rev-vdW-DF2": -3.23, "vdW-DF2": -3.03}}, "log10_of_the_desorption_rate_per_s": {"about": "Only an estimate, which takes the binding energy for the barrier. Its prefactor of 1e16 per second is assumed, and could be off by two or three powers of ten. Each 0.1 eV of error in the energy is about another, and r²SCAN+rVV10 mostly binds too strongly, so the true rate is probably higher, and may lie outside the range. A reaction may come first.", "150 °C": {"r²SCAN+rVV10": 2, "range_over_the_functionals": [2, 7]}, "300 °C": {"r²SCAN+rVV10": 6, "range_over_the_functionals": [6, 9]}}, "in_r²SCAN+rVV10": {"geometry": {"about": "A bond here is a distance within 0.4 Å of the sum of two covalent radii, or 0.3 Å with H.", "binding": "Its O is bonded to 2 Nb of the surface.", "bonds_to_the_surface": {"adsorbate O (which had bonds to 1 C and 1 H) to surface Nb": {"ang": [2.39, 2.42], "bond_index_ICOBI": [0.2, 0.19]}}, "height_of_its_lowest_O_over_the_outermost_Nb_ang": 1.98, "its_most_changed_bonds_free_and_adsorbed_ang": {"C–O": [[1.426, 1.476]], "O–H": [[0.96, 0.975]]}, "angles_free_and_adsorbed_deg": {"at its bonded O": [[108.3], [109.5]]}, "largest_move_in_the_slab_but_for_H_ang": {"Nb": 0.11}, "shortest_distance_to_its_periodic_images_ang": 8.35}, "parts_of_the_energy_eV": {"straining_the_slab": 0.09, "straining_the_adsorbate": 0.07, "joining_the_two_in_those_shapes": -1.32}, "rVV10's_term_within_the_whole_eV": -0.29, "bader_charges_e": {"net_on_the_adsorbate's_atoms": -0.09, "at_its_closest_bonds_before_and_after": {"adsorbate O (which had bonds to 1 C and 1 H)": [-1.11, -1.23], "surface Nb": [-0.11, 0.09]}}, "dipole_of_the_free_adsorbate_debye": 1.54, "work_function_clean_and_covered_eV": [4.67, 3.82], "d_band_centre_of_the_clean_site_from_the_fermi_level_eV": {"Nb": 0.98}, "other_relaxed_structures": [{"binding": "Its O is bonded to 1 Nb of the surface.", "closest_bonds": ["adsorbate O (which had bonds to 1 C and 1 H) to surface Nb, 2.24 Å"], "energy_from_the_same_zero_eV": -1.01}], "structure": {"about": "In Å, from the slab's nearest atom, with z along the outward normal.", "cell_ang": [[11.411, 0.0, 0.0], [-3.804, 10.758, 0.0], [0.0, 0.0, 28.0]], "adsorbate": ["C -1.49 2.32 3.92", "C -1.32 1.08 3.09", "O -0.47 1.36 1.91", "H -1.96 3.11 3.33", "H -0.54 2.68 4.30", "H -2.13 2.09 4.77", "H -0.85 0.25 3.63", "H -2.26 0.73 2.65", "H 0.44 1.57 2.21"], "nearest_atoms_of_the_slab": ["Nb 0.00 0.00 0.00", "Nb -1.04 2.74 0.01", "Nb -2.98 0.04 -0.13", "Nb 1.96 2.71 -0.13", "Nb 2.83 0.01 -0.07", "Nb -3.87 2.74 -0.07", "Nb -1.93 5.39 -0.07", "Nb -1.91 -2.67 -0.08", "Nb 0.91 1.36 -2.28", "Nb -1.95 1.38 -2.28"]}}, "as_the_other_functionals_relaxed_it": {"rev-vdW-DF2": {"lattice_longer_by_percent": 0.0, "bond_from_its_O_to_Nb_ang": 2.41}, "vdW-DF2": {"lattice_longer_by_percent": 2.6, "bond_from_its_O_to_Nb_ang": 2.51}}, "orbital_levels_from_the_vacuum_eV": {"about": "An empty level within 1.2 eV of the vacuum is left out.", "r²SCAN+rVV10": {"free_adsorbate": {"highest_filled": -6.51}}}, "runs_below": "They are those on the slab with its adsorbate, and any that ran out of memory. The references' had like inputs, and are left out with their warnings. The first steps were stopped after six on purpose, which the DFT code can call a failure.", "run_times": ["relaxations with a learned potential, and not DFT (73 atoms): 40 s on one shared H100.", "search for poses with the learned potential PET-MAD-S 1.6.0 and D3 (73 atoms): 756 s on 16 vCPUs (AMD EPYC).", "r²SCAN+rVV10 first steps from several poses in the DFT code, 3 runs (73 atoms): 896 to 5,066 s each on 8 vCPUs (AMD EPYC, Intel Xeon).", "r²SCAN+rVV10 relaxation, 3 runs (73 atoms): 320 to 1,669 s each on 8 vCPUs (Intel Xeon).", "r²SCAN+rVV10 single point, 3 runs (73 atoms): 187 to 693 s each on 16 vCPUs (AMD EPYC, Intel Xeon).", "rev-vdW-DF2 relaxation, 2 runs (73 atoms): 316 to 949 s each on 8 vCPUs (AMD EPYC, Intel Xeon).", "rev-vdW-DF2 single point, 2 runs (73 atoms): 49 to 144 s each on 16 vCPUs (AMD EPYC, Intel Xeon).", "run in the DFT code that needed more memory, 2 runs: 131 to 225 s each on 8 vCPUs (AMD EPYC, Intel Xeon).", "vdW-DF2 relaxation, 2 runs (73 atoms): 811 to 1,203 s each on 16 vCPUs (Intel Xeon).", "vdW-DF2 single point, 2 runs (73 atoms): 58 to 162 s each on 16 vCPUs (AMD EPYC, Intel Xeon)."]}